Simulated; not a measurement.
{"formula": "YPd15Sn4", "space_group": "P4/mmm", "property": "Mössbauer parameters", "of": {"nucleus": "119Sn"}, "method": {"name": "r²SCAN", "program": "dft", "known_error": "In our tests its isomer shifts missed 27 measured ones by 0.12 mm/s on average, and its splittings were typically a quarter off, and too large for tin(II)."}, "notes": ["The parameters are for atoms at rest. Velocities are for the γ ray of 23.87 keV. The splitting has the sign of eQVzz, for the excited level's tabulated quadrupole moment Q of −132 mb (Stone, IAEA, INDC(NDS)-0833, 2021). A site's number counts its element's sites in the structure's order.", "The isomer shift is against CaSnO₃ or SnO₂, from the density at the nucleus by a straight line that is fitted to the measured shifts of 27 sites. How well it ranks similar crystals hasn't been tested.", "Spin–orbit coupling is left out, which can move the gradients at and beside Sn. In our tests it moved some heavy elements' by next to nothing, and Bi's in Bi₂Se₃ by over half."], "structure": {"cell": {"a": 4.029, "c": 20.022}, "sites": [["Y", "1a", 0, 0, 0], ["Pd", "1c", 0.5, 0.5, 0], ["Pd", "2e", 0, 0.5, 0.5], ["Pd", "2h", 0.5, 0.5, 0.2032], ["Pd", "2h", 0.5, 0.5, 0.4007], ["Pd", "4i", 0, 0.5, 0.1049], ["Pd", "4i", 0, 0.5, 0.3017], ["Sn", "2g", 0, 0, 0.2029], ["Sn", "2g", 0, 0, 0.401]], "relaxed_in": "r²SCAN", "starting_structure": "a calculated one from the Alexandria database"}, "values": {"sites": {"Sn1": {"isomer_shift_mm_per_s": 1.74, "quadrupole_splitting_mm_per_s": 0.07, "Vzz_1e21_V_per_m2": -0.82, "asymmetry": 0, "Vzz_axis": "along c"}, "Sn2": {"isomer_shift_mm_per_s": 1.71, "quadrupole_splitting_mm_per_s": 0.0, "Vzz_1e21_V_per_m2": -0.039, "asymmetry": 0, "Vzz_axis": "along c"}}, "mean_isomer_shift_mm_per_s": 1.72}, "ground_state": {"method": "r²SCAN", "program": "dft", "energy_above_hull_meV_per_atom": 2, "magnetic_order": "none"}, "notes_on_the_results": {"notes": ["At Sn1, a coarser mesh of k-points changes the quadrupole splitting by 0.01 mm/s.", "By Löwdin's projections, Sn1's valence shell holds 1.43 s and 2.45 p electrons, of which the p orbital along the axis of Vzz holds 0.83 electrons, and the two across it 0.81 each on average; Sn2's valence shell holds 1.43 s and 2.47 p electrons, of which the p orbital along the axis of Vzz holds 0.82 electrons, and the two across it 0.82 each on average. These counts move charge from anions to cations, so they compare only between sites with like neighbours, and to about 0.03 electron. In our tests an imbalance of under 0.2 electron followed the gradient poorly. In a few test crystals an s electron was worth about +3.6 mm/s of shift, and a p electron −0.4."]}, "run_times": {"this_property": ["r²SCAN single point with electric field gradients, 2 runs (20 atoms): 24 s (288 k-points) and 52 s (576 k-points) on 16 vCPUs (Intel Xeon).", "r²SCAN single point (20 atoms, 676 k-points): 61 s on 16 vCPUs (Intel Xeon).", "Together these used 37 vCPU-minutes."]}}